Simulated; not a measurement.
{"formula": "Ca3Pd12Bi", "space_group": "P4/mmm", "property": "optical response and colour of a metal", "method": {"name": "r²SCAN", "program": "dft", "known_error": "In our tests on 21 metals, its reflectance near 633 nm missed the measured one by 4 percentage points in the median, but by 19 to 28 in copper, TiN and AuAl₂, and in an earlier test by 38 in VN."}, "notes": ["The spectrum is that of independent particles, without local fields or spin–orbit coupling. The free electrons' damping isn't calculated, but taken as 0.1 eV. The transitions between bands are smeared by 0.1 eV, and their lifetimes, which would smooth peaks and dips, are left out.", "A reflectance is a flat surface's at normal incidence, and the colour is that of its mirror reflection in daylight. They and ε are means over polarisations. The film is free-standing and has that mean ε, and the sunlight is AM1.5G. The sphere is far smaller than the wavelength, and a value for a range is a mean over photon energy.", "The lowest plasmon is taken as the first energy at which ε₁ rises through zero with an ε₂ under 2, or under 5 if that zero is sharp. The strongest peak of energy loss can lie far higher. Over 8 eV ε₁ often grazes zero, so the plasmon can be many eV wide, and another zero could have counted. Its energy hasn't been tested against measurement."], "values": {"unscreened_plasma_energy_of_free_electrons_eV": 3.19, "least_unscreened_plasma_energy_over_polarisations_eV": 2.93, "polarisation_of_plasmon_and_onset": "across c", "lowest_plasmon_eV": 8.7, "interband_onset_eV": null, "reflectance_percent": {"450 nm": 52, "550 nm": 55, "633 nm": 57, "650 nm": 57}, "permittivity_at_633_nm": {"ε1": -1.8, "ε2": 23}, "interband_ε2": {"0.5 eV": 67, "0.75 eV": 41, "1 eV": 31, "1.25 eV": 26, "1.5 eV": 24, "2 eV": 22, "3 eV": 12, "5 eV": 6.4}, "plasmonic_quality_−ε1/ε2_at_633_nm": 0.08, "colour_CIELAB": {"L*": 79, "a*": 0, "b*": 4, "C*": 4}, "sunlight_absorbed_by_an_opaque_piece_percent": 43, "daylight_through_a_10_nm_film_percent": 24, "width_of_hyperbolic_range_eV": 0.0, "absorption_of_a_small_sphere_in_water_um2_per_um3": {"400 to 700 nm": 17, "700 to 1350 nm": 5.3}, "mean_interband_ε2_from_800_to_2500_nm": 34}, "structure": {"cell": {"a": 4.097, "c": 16.319}, "sites": [["Ca", "1a", 0, 0, 0], ["Ca", "2g", 0, 0, 0.249], ["Pd", "1c", 0.5, 0.5, 0], ["Pd", "1d", 0.5, 0.5, 0.5], ["Pd", "2h", 0.5, 0.5, 0.2518], ["Pd", "4i", 0, 0.5, 0.1254], ["Pd", "4i", 0, 0.5, 0.3776], ["Bi", "1b", 0, 0, 0.5]], "relaxed_in": "r²SCAN", "starting_structure": "a calculated one from the Alexandria database"}, "ground_state": {"method": "r²SCAN", "program": "dft", "energy_above_hull_meV_per_atom": 38, "magnetic_order": "none"}, "notes_on_the_results": {"notes": ["The free electrons' plasma energy is 3.19 eV (3.3 across c and 2.9 along c). The plasmon is given for light polarised across c, where the crystal conducts best. That polarisation's ε₁ first rises through zero at 0.93 eV, but with an ε₂ of 29 that is too damped to count as a plasmon. The lowest zero that is sharp, or has little loss, is the plasmon at 8.70 eV.", "For light polarised across c, the ε₂ of the transitions between bands is already over 1 at 0.3 eV, the lowest energy that is looked at, so no onset is given. A clear window, in which it stays under 1 just above the plasmon, is looked for only where the plasmon lies under 5 eV.", "At 633 nm, depending on the polarisation, it reflects 58% across c and 56% along c, a contrast of 2 points.", "The absorption of a small sphere of it in water has no strong, clear peak between 0.5 and 5 eV, but rises to 72 μm² per μm³ by 5 eV. The sphere's plasmon needs ε₁ near −3.5 and a small ε₂.", "From 0.94 eV to 1.88 eV, ε₁ is negative for one polarisation and positive for another, and that is the widest of several such stretches. But to count as hyperbolic it has to be larger in size than ε₂ in both, and no such range is 0.05 eV wide. Within that stretch it comes nearest at 1.26 eV, where ε is 3.9 + 25i across c and −4.2 + 28i along c."]}, "run_times": {"this_property": ["r²SCAN single point with independent-particle optics (16 atoms, 256 k-points, 128-point k-mesh for the optics, 288 bands, k·p interpolation between the k-points): 12 min on 4 vCPUs (Intel Xeon)."]}}